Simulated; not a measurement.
{"material": "amorphous Si₉₂Ca₈ oxide", "nominal_atomic_percent": {"Ca": 2.74, "O": 65.75, "Si": 31.51}, "how_its_cells_were_made": "The learned potential PET-MAD-S 1.6 cooled 6 melts of about 100 atoms (starting temperature 4400 to 4500 K) at 96 to 99 K/ps, with its pressure corrected to DFT's, to 45% of their starting temperature, and then to 300 K in a few ps. VASP, in r²SCAN+rVV10 without spin, then relaxed each glass's atoms and volume at 0 K. Springs kept the hot anions from pairing. So fast a quench leaves more disorder than a real glass has, and the composition may really crystallise or unmix.", "cell": "Number 1 of 6. One cell's values scatter about the glass's.", "atoms_in_the_cell": {"Ca": 3, "O": 65, "Si": 31}, "structure": {"method": "A learned potential's quench, last relaxed in r²SCAN+rVV10 by our DFT code.", "cubic_cell_side_angstrom": 11.077, "positions_angstrom": {"Ca": [[6.2, 10.01, 0.21], [5.62, 9.88, 3.77], [2.96, 2.26, 3.95]], "O": [[5.28, 3.16, 2.7], [0.73, 9.99, 3.48], [2.46, 1.85, 7.62], [4.93, 7.41, 3.33], [8.36, 2.43, 8.97], [8.3, 0.71, 0.04], [6.84, 1.25, 2.03], [6.51, 6.7, 8.12], [4.82, 8.61, 0.97], [6.38, 1.54, 7.39], [5.53, 7.66, 5.85], [4.0, 4.85, 10.44], [6.88, 9.21, 7.75], [4.37, 10.77, 9.6], [9.06, 7.71, 1.5], [10.98, 8.21, 10.54], [5.6, 5.21, 4.52], [5.41, 4.38, 8.28], [4.48, 8.49, 8.2], [0.75, 1.5, 1.45], [2.38, 9.02, 9.79], [0.52, 4.55, 7.33], [9.32, 9.18, 3.78], [10.77, 3.81, 1.97], [1.59, 10.15, 1.04], [0.57, 7.85, 1.94], [7.85, 4.88, 9.43], [10.2, 3.69, 10.4], [4.28, 0.47, 6.18], [2.3, 1.03, 10.52], [0.37, 2.13, 3.93], [7.5, 3.55, 4.29], [9.33, 1.71, 2.3], [2.69, 4.13, 8.31], [7.21, 9.52, 2.18], [6.6, 0.23, 5.06], [9.47, 8.77, 7.68], [2.74, 4.36, 3.36], [3.28, 6.42, 1.32], [7.53, 4.64, 6.78], [0.82, 7.83, 8.07], [8.6, 0.14, 7.83], [5.23, 2.64, 5.23], [0.32, 2.3, 6.62], [2.89, 8.66, 2.76], [2.6, 10.29, 7.6], [8.5, 9.67, 9.91], [10.86, 0.14, 10.42], [7.92, 3.19, 0.44], [8.62, 2.3, 6.33], [1.94, 6.54, 10.11], [0.87, 5.66, 4.93], [3.34, 6.25, 5.23], [4.41, 0.68, 3.07], [10.09, 6.55, 6.61], [4.36, 2.4, 9.49], [1.85, 0.62, 5.39], [10.51, 5.91, 0.49], [9.74, 4.4, 5.28], [9.69, 10.07, 1.3], [1.62, 4.41, 0.35], [2.43, 3.7, 5.76], [4.78, 1.21, 0.59], [0.09, 8.76, 5.7], [10.32, 0.13, 5.24]], "Si": [[1.09, 0.41, 0.31], [9.42, 10.64, 10.89], [4.07, 3.94, 9.08], [10.52, 7.45, 0.85], [8.73, 9.12, 2.27], [8.34, 3.75, 5.68], [10.83, 2.29, 2.45], [5.83, 7.99, 7.45], [3.89, 1.13, 10.3], [3.47, 9.62, 8.78], [10.62, 9.76, 4.56], [10.69, 7.97, 7.02], [2.78, 0.57, 6.75], [2.35, 5.02, 4.73], [1.44, 9.17, 2.3], [6.83, 5.12, 8.16], [0.33, 1.32, 5.38], [7.98, 1.61, 7.63], [10.87, 5.24, 6.07], [1.68, 3.32, 7.2], [1.23, 7.89, 9.63], [4.83, 6.6, 4.75], [5.89, 3.67, 4.15], [5.72, 1.19, 5.93], [8.34, 9.7, 8.25], [5.27, 1.61, 2.12], [0.01, 4.43, 0.51], [8.12, 1.8, 1.24], [2.73, 5.57, 0.06], [8.6, 3.58, 10.06], [4.0, 7.73, 1.98]]}}, "density": {"method": "The volume that VASP's r²SCAN+rVV10 gave after the learned potential's quench.", "known_error": "It was 4% from the measured density (root mean square) in 45 oxide glasses and dense films.", "g_per_cm3": 2.48}, "thermal_conductivity": {"method": "Calculated by the harmonic theory of Allen and Feldman, in r²SCAN+rVV10 without spin, by our plane-wave PAW DFT code. That relaxed the cell's atoms again at its volume, to 0.003 eV/Å, and found its force constants by perturbation theory, at 500 eV and Γ. They were interpolated to 4×4×4 wavevectors, with the long-ranged forces of the Born charges. A mode's diffusivity sums its couplings to the others by the heat flux, and we gave that sum's delta function a Gaussian's standard deviation of 1.5 meV, which is four spacings of the lower half of the modes. The modes have Bose–Einstein statistics, and the structure is frozen at every temperature. Anharmonicity, the long free paths of sound waves, any electrons' heat and a film's interfaces are left out.", "known_error": "It usually reads low, and it failed its check on films. For about 55 bulk oxide glasses at room temperature, it gave a median 0.8 of the measured value, and 0.65 to 1.1 for eight in ten. About a quarter of those were measured as diffusivities, which we multiplied by our own heat capacities. For 19 oxide and nitride films the median was 0.8 too, but that range was 0.5 to 1.6, and it predicted the changes between one laboratory's films no better than assuming none. In–Zn and In–Ga–Zn oxides read 0.45 to 0.75, and no oxide of Hf or Zr could be checked. Other temperatures are nearly unchecked, and the cold values can be much lower still, as Si₃N₄'s was at 100 K.", "at_300_k_w_per_m_k": 0.976, "along_x_y_and_z_at_300_k_w_per_m_k": [0.983, 1.01, 0.934], "by_temperature_w_per_m_k": {"100 K": 0.471, "150 K": 0.664, "200 K": 0.801, "250 K": 0.901, "300 K": 0.976, "400 K": 1.08, "500 K": 1.15, "600 K": 1.19}}, "dielectric_response": {"method": "Perturbation theory in r²SCAN+rVV10 by our DFT code, on a shifted 2×2×2 mesh, with the ions' part from the harmonic modes at Γ. One soft mode can dominate that part in a cell.", "known_error": "These weren't themselves checked against measurements. In 356 oxide cells both constants were a median 2% above those of a method in VASP, whose static constant erred by about 25% against measured oxides. That one was 1.6 to 1.8 times too high for five of nine films with much La or Zr, and only 0.4 to 0.6 of the four highest measured constants, those of Nb₂O₅, SrTa₂O₆, LaLuO₃ and a bismuth borate.", "electronic_dielectric_constant": 2.33, "static_dielectric_constant": 5.09, "mean_born_charges_e": {"Ca": 2.31, "O": -1.66, "Si": 3.25}}, "run_times": ["r²SCAN+rVV10 relaxation, perturbation theory with a field and Allen–Feldman sums in our DFT code (99 atoms): 450 s on 16 vCPUs (AMD EPYC)."]}